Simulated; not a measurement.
{"step": "Ru(C2H4)F4* → RuF4* + C2H4*", "face": "RuAl(100)", "about": "Part of a network of reactions for the thermal atomic layer deposition of RuAl on itself. The slab was cut from the crystal at rev-vdW-DF2's lattice (a = 2.993 Å), and is 8.8 Å thick, with its lowest 57% of atoms held and Al outermost. In rev-vdW-DF2 it had the lowest surface energy of 8 endings of 5 low-index faces that aren't polar, each in its smallest cell, at chemical potentials midway between those of the film's equilibria with its two neighbouring solids. In rev-vdW-DF2's tests of this slab with Cl, CO and an adatom, a finer k-mesh than the energies' moved an energy of adsorption by up to 0.02 eV (0.9%), a wider cell (where the site was the same) by 0.02 eV (0.9%), and more held layers by 0.02 eV (1.2%), where the percentages are of those energies' mean size.", "method": "Plane-wave PAW DFT in our DFT code. rev-vdW-DF2 made the structures and vibrations, from starts that learned potentials proposed, and r²SCAN+rVV10, optB88-vdW and RPBE are single points on those structures. optB88-vdW is close kin to rev-vdW-DF2, so their agreement shows little, and RPBE has no dispersion, so it binds large fragments too weakly. A star marks what is adsorbed. Each fragment is alone in its cell on a clean face, where a film that grows is crowded and rough. Energies are electronic, with no zero-point energy unless they say so. The slab is Al48Ru36, with its lowest 48 atoms held, in a cell of 1.07 nm² by 30 Å, with a dipole correction. Its k-mesh is 2×2 shifted for structures and 3×3 for energies, which are extrapolated from a Gaussian smearing of 0.2 eV. Each energy had a search for lower electronic states. rev-vdW-DF2's also tested for a magnet, and the other methods have spin only where it found one. Wavenumbers are with the slab held still, so by the reduced mass the stretch of a bond to one of its atoms is too low, by up to about half where that atom is much the lighter. Reactants and products are each at their lowest found, and apart, from runs that aren't among those timed here. Atoms count as bonded within 1.22 times the sum of their covalent radii plus 0.1 Å, and hollows of different stacking aren't told apart.", "search": "The learned potential PET-MAD began 64 scans, and refined the lowest, which it also tried at 24 other places. Another learned potential climbed from 32 copies of the lowest tops. DFT tried 4 of the lowest paths, and a lower one may exist. Moves between sites and conformers are taken to be faster than the step. One calculator jumped between all these structures, which is the likely cause of any warning on its trajectory's energy.", "known_errors": ["Against 15 barriers of small molecules on Ru, Rh, Ir and NiAl, derived from measurements (three are those of functionals that match molecular beams, one of them RPBE), the mean absolute error was 0.41 eV (46% of the mean size) in rev-vdW-DF2, 0.50 (55%) in r²SCAN+rVV10, 0.35 (39%) in optB88-vdW and 0.16 (18%) in RPBE. On average rev-vdW-DF2 put the 7 from the gas 0.56 eV (77%) too low, the 5 splittings on the surface 0.29 eV (31%) too low and the 3 recombinations 0.28 eV (22%) too high. In rev-vdW-DF2, 29 differences between them of over 0.2 eV (0.87 on average) were 58% off, and 86% had the right sign. So rev-vdW-DF2 missed our pass mark (0.2 eV and 25%, with differences under 50% off and 85% right in sign). RPBE met it. Trends between faces are barely tested. No measured case had a halogen, a precursor or a large ligand, or was on Mo or a silicide.", "In all 26 whole reactions that were checked against tabulated enthalpies (of metal halides, carbonyls and RuO₄), all four methods put the way from the gaseous precursor to the film too far uphill, by a mean 1.6 to 1.9 eV a molecule (47% to 57% of the mean size). Their spread doesn't show this error, and how it's shared among the steps is unknown.", "A random 162 steps were searched again on PET-MAD alone, about three times as hard and from another seed. In rev-vdW-DF2 its top was over 0.1 eV lower (about 14% of a typical barrier) in 24, and that much higher in 11. Only 10 of the lower ones were converged saddles that lead to the products, and those were at most 0.5 eV lower.", "As a test of the program alone, VASP made r²SCAN+rVV10 single points on the same structures for 1099 steps of smaller fragments without spin. Its barriers differed from our DFT code's by a mean 0.004 eV (0.6% of their mean size), and by at most 0.03."], "outcome": "On the lowest proposed path DFT couldn't converge this step's saddle, so the barrier is only an estimate, which may be too high or too low. The top is no stationary point: DFT relaxed it with its reacting coordinates held where PET-MAD's path was highest, and with springs on any other bond within the adsorbate that was about to part. ", "reaction_energy_eV": {"rev-vdW-DF2": 0.26, "r²SCAN+rVV10": 0.56, "optB88-vdW": 0.19, "RPBE": 0.2, "range": "0.37 eV, 122% of their mean size (0.37 eV without RPBE)", "signs": "agree"}, "in_rev-vdW-DF2": {"apart": {"Ru(C2H4)F4*": "Ru to 4 Al; F to 1 Al (×4)", "RuF4*": "Ru to 4 Al and 1 Ru; F to 1 Al (×4)", "C2H4*": "C to 1 Al (×2)"}, "at_the_top": {"bonds_to_the_slab_Å": {"Ru1–Al(s)": [2.73, 2.73, 2.73, 2.74], "Ru1–Ru(s)": [3.03], "F8–Al(s)": [1.78], "F9–Al(s)": [1.79], "F10–Al(s)": [1.79], "F11–Al(s)": [1.79]}, "own_bonds_Å": {"C2–C5": 1.33, "Ru1–F8": 2.1, "Ru1–F9": 2.11, "Ru1–F10": 2.11, "Ru1–F11": 2.11}, "bader_charge_e": -2.88, "bader_charges_e": {"Ru1": 0.45, "C2": -0.03, "C5": -0.06, "F8": -0.83, "F9": -0.83, "F10": -0.83, "F11": -0.83}, "work_function_eV": {"clean": 3.36, "with_it": 4.23}, "d_band_centre_of_the_bonded_atoms_when_clean_eV": -1.24, "largest_move_of_a_slab_atom_Å": 0.16, "wavenumbers_cm-1": "53i 20 39 50 61 67 68 107 114 137 180 188 193 362 366 369 373 444 446 451 458 809 911 946 1025 1203 1334 1420 1630 3017 3048 3098 3136"}}, "run_times": ["a search for a fragment's poses with the learned potential PET-MAD (95 atoms): 849 s on 16 vCPUs (Intel Xeon).", "a search for a step's saddles with the learned potential PET-MAD (95 atoms): 3,335 s on 16 vCPUs (AMD EPYC).", "rev-vdW-DF2 search for a saddle and its ends in our DFT code, with the learned potential PET-MAD choosing the steps (95 atoms): 3,500 s on 16 vCPUs (Intel Xeon).", "rev-vdW-DF2 relaxation of a slab in our DFT code (84 atoms): 28 s on 16 vCPUs (AMD EPYC).", "rev-vdW-DF2 single point on a slab in our DFT code, with a search for lower electronic states, 3 runs (84 to 95 atoms): 17 to 838 s each on 16 vCPUs (AMD EPYC, Intel Xeon).", "r²SCAN+rVV10 single point on a slab in our DFT code, with a search for lower electronic states, 2 runs (84 to 95 atoms): 123 to 196 s each on 16 vCPUs (AMD EPYC).", "optB88-vdW single point on a slab in our DFT code, with a search for lower electronic states, 2 runs (84 to 95 atoms): 47 to 52 s each on 16 vCPUs (AMD EPYC).", "RPBE single point on a slab in our DFT code, with a search for lower electronic states, 2 runs (84 to 95 atoms): 26 to 100 s each on 16 vCPUs (AMD EPYC).", "searches for saddles and their ends with a learned potential, and not DFT (95 atoms): 68 s on one shared H100.", "rev-vdW-DF2 force constants of an adsorbate by finite differences in our DFT code, 2 runs (95 atoms): 429 to 647 s each on 16 vCPUs (AMD EPYC)."]}